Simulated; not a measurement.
{"formula": "KVF4", "space_group": "Pna2_1", "property": "Bader charges", "method": {"name": "r²SCAN+U (U = 1 eV on V), with Bader's analysis of the density", "program": "our DFT code", "known_error": "In our tests on over 100 crystals, our DFT code's and VASP's mean charges of an element differed by 0.01 e in the median, and by about 0.3 e at most, in perchlorates, where our DFT code's match a calculation with all the electrons."}, "notes": ["A Bader charge is not an oxidation state: in a salt it's usually smaller, and in an alloy it also counts how the atoms share the space.", "Our own script averages the atoms' charges, and gives any maximum of the density on a bond between two like atoms of a non-metal or metalloid to those atoms.", "The remaining notes are on the crystal's structure and ground state.", "In our tests on five chlorides and bromides, the gap in r²SCAN with a U was up to 1.5 eV too narrow. We have tested no fluoride, whose gap may be several eV too narrow.", "r²SCAN+U can choose the wrong magnetic order, or give one to a crystal that really has none.", "With a U, an order of the d orbitals can distort a crystal far more than it really does."], "caution": "The crystal's structure or ground state is in some doubt; see the notes after the results.", "structure": {"cell": {"a": 12.224, "b": 7.774, "c": 7.598}, "sites": [["K", "4a", 0.0123, 0.1237, 0], ["K", "4a", 0.0285, 0.625, 0.0012], ["V", "4a", 0.2478, 0.3741, 0.2515], ["V", "4a", 0.2478, 0.3742, 0.7499], ["F", "4a", 0.0961, 0.3633, 0.2057], ["F", "4a", 0.0964, 0.3643, 0.7986], ["F", "4a", 0.1008, 0.8858, 0.7988], ["F", "4a", 0.1015, 0.8851, 0.1995], ["F", "4a", 0.2111, 0.4181, 0.5058], ["F", "4a", 0.2172, 0.8303, 0.4954], ["F", "4a", 0.2456, 0.6189, 0.2022], ["F", "4a", 0.2458, 0.6292, 0.7994]], "relaxed_in": "r²SCAN+U (U = 1 eV on V)", "starting_structure": "a calculated one from the Materials Project"}, "values": {"mean_charges_e": {"K": 0.91, "V": 2.13, "F": -0.76}, "mean_basin_volumes_Å3": {"K": 19.1, "V": 7.8, "F": 15.1}}, "ground_state": {"method": "r²SCAN+U", "program": "our DFT code", "energy_above_hull_meV_per_atom": 0, "magnetic_order": "antiferromagnetic", "kind_of_order_is_decided_in_this_method": false}, "notes_on_the_results": {"notes": ["The basins leave out 3% of the cell, where the density is under 0.001 electrons per bohr³.", "The remaining notes are on the crystal's structure and ground state.", "The crystal's structure is within 0.1 Å of space group Pnma.", "The crystal's relaxation began in space group Pnma with 48 atoms in the primitive cell, and didn't keep that symmetry.", "The magnetic order is undecided, since the lowest states are too close to rank with confidence."]}, "run_times": {"this_property": ["Our DFT code, r²SCAN+U single point with Bader charges (48 atoms, 75 k-points, spin-polarised): 5.1 min on 16 vCPUs (AMD EPYC)."]}}